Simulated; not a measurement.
{"material": "amorphous SiO₂/largely crystalline HfO₂ with an oxide layer of 75% In and 25% Sr", "family": "dipole layers between amorphous silica and largely crystalline hafnia", "design": {"dopant": "In", "codopant": "Sr", "share": 25}, "added_cations_1e14_per_cm2": {"In": 5.44, "Sr": 1.81}, "method": "Learned potentials made this structure. NEP89 quenched the two films, and PET-MAD relaxed them, and then, with every mass set to 25 u, melted the middle of the stack at 5000 K, held it at 3200 K for 4.5 ps, cooled it to 1400 K in 9 ps and then to 100 K, and relaxed it. r²SCAN at 500 eV (PAW, Γ point, dipole correction) then relaxed it for up to 12 steps, towards 0.12 eV/Å. Atoms tagged 0 stayed where the potentials put them, and those tagged 2 moved as one body. The undoped stacks' and crystalline oxides' values were calculated beforehand in the DFT code, with the same PAW files. A threshold shift is the vacuum step of a blank, which is the same stack with a layer of HfO₂, less this stack's.", "check_against_measurements": "This method missed its check: for six elements, differences between mean shifts were 0.32 V off, where 0.25 was allowed and predicting no change gives 0.44. That supports a large change's direction, and not its size. The other quantities are unchecked. No measured shift was compared for In. Measured with Sr alone, in other stacks: the most negative of five caps of unknown dose (Kirsch et al., Applied Physics Letters, 2008), whose shifts were 0.25 to 0.6 V in size (Sivasubramani et al., VLSI Symposium 2007).", "limits": "There is no silicon channel, gate metal or fixed charge, and the layer was put at the interface by hand. The potentials have no explicit long-range electrostatics. PET-MAD's energies favour large dipoles more than r²SCAN's do, so it probably exaggerates differences between layers. The slab's free faces can set its gap. The melt's height is fixed by an assumed volume for each oxide, which the added thickness mostly repeats.", "note": "This is one small glass. Its step scatters from glass to glass by 0.6 to 1.2 V, depending on the layer, so only the mean of many is a prediction. A state's shares are as the DFT code divides it among the atoms, and another division would give other shares.", "zero_of_the_shifts": "The blank only adds HfO₂ to HfO₂, which should shift nothing, yet its vacuum step lies 0.26 ± 0.05 V from that of the stack with no layer, for an unknown cause. So the zero of these shifts is unsure by about that much, and those from the blank were mostly more negative than the measured ones.", "threshold_shift_of_all_cells_V": {"mean": -0.549, "standard_error": 0.076, "cells": 127, "mean_from_the_stack_with_no_layer": -0.278}, "r2SCAN": {"vacuum_step_hafnia_less_silica_eV": -1.391, "slab_gap_eV": 2.727, "highest_filled_state_shares": {"Si": 0.01, "O": 0.95, "Hf": 0.0, "Sr": 0.01, "In": 0.02}, "lowest_empty_state_shares": {"Si": 0.03, "O": 0.58, "Hf": 0.06, "Sr": 0.05, "In": 0.28}, "threshold_shift_V": -0.475, "largest_force_left_eV_per_angstrom": 0.083, "dopants": {"In": {"effective_coordination_number": 4.97, "oxygen_bond_angstrom": 2.13, "share_of_its_oxygens_on_Si": 0.52, "share_of_its_oxygens_on_Hf": 0.52}, "Sr": {"effective_coordination_number": 4.18, "oxygen_bond_angstrom": 2.485, "share_of_its_oxygens_on_Si": 0.56, "share_of_its_oxygens_on_Hf": 0.33}}, "Si_O_Si_bridges": 39, "oxygens_on_one_Si": 18, "O_O_bonds": 0}, "structure_from_the_learned_potentials": {"cell_angstrom": [10.5, 10.5, 29.0], "elements": "Si O O O O Si O Si O O O O O O O O Si O O O O Si Si O Si Si Si Si O O O O O O O O O Si O O O Si Si O O O Si O Si Si Si Si O O Si O O O O O O O Si Si O O Si Si O Si O O O O O O O Hf O O O O O O Hf Hf Hf Hf Hf Hf Hf O O Hf Hf Hf Hf Hf Hf Hf Hf Hf Hf O O O O O Hf O O O Hf O O Hf O O O O O O O O O O O O O Hf O O Hf O O O O O Hf O O O O O Sr O O O In In In O O O In In O O In Sr O O O", "tags": "0000011001100101111111111000100010000001101111100111010010010100111111102211121211121211122221211111122122122111212211122212221222112222111221121111111111111111111", "positions_angstrom": [[9.438, 1.567, 7.283], [3.667, 6.087, 7.443], [10.252, 8.343, 5.663], [7.912, 2.169, 7.436], [0.241, 3.894, 8.564], [1.951, 5.203, 11.993], [3.571, 2.219, 14.256], [0.986, 3.529, 7.191], [6.335, 0.138, 7.198], [6.813, 5.105, 11.096], [4.863, 0.137, 10.483], [3.45, 8.221, 8.966], [4.907, 9.695, 5.306], [9.323, 3.522, 10.385], [9.073, 8.654, 8.162], [1.82, 6.894, 16.375], [9.08, 2.98, 15.181], [6.294, 2.111, 11.809], [0.687, 5.343, 10.889], [3.373, 9.046, 11.951], [2.922, 6.468, 11.724], [6.233, 6.488, 10.639], [4.582, 3.068, 15.204], [2.797, 3.811, 11.683], [10.127, 4.871, 9.719], [6.342, 1.71, 7.553], [2.511, 9.424, 8.376], [1.383, 8.343, 5.866], [8.554, 9.852, 12.825], [2.467, 2.821, 7.313], [5.47, 8.047, 7.246], [5.261, 2.635, 6.737], [3.459, 4.274, 15.652], [9.355, 0.16, 6.502], [1.267, 4.969, 6.517], [10.402, 2.577, 6.427], [9.43, 6.233, 8.903], [3.481, 10.419, 5.718], [10.253, 1.352, 8.677], [2.23, 10.225, 9.753], [5.22, 6.341, 9.384], [2.72, 5.62, 6.196], [2.06, 2.38, 11.796], [8.664, 2.798, 13.599], [6.033, 1.926, 9.122], [5.436, 7.333, 11.826], [8.955, 1.979, 19.233], [7.583, 8.795, 5.917], [6.082, 9.27, 6.382], [6.166, 1.16, 10.551], [3.376, 10.308, 10.921], [8.846, 7.71, 9.439], [2.229, 6.995, 5.432], [9.668, 0.921, 11.192], [9.071, 9.065, 6.574], [2.196, 9.582, 5.147], [10.321, 1.503, 18.449], [1.453, 8.596, 7.472], [3.56, 4.339, 5.53], [7.369, 7.48, 10.01], [3.37, 10.364, 7.358], [9.451, 8.718, 10.607], [4.518, 7.212, 8.255], [3.714, 2.834, 6.216], [5.752, 3.893, 14.514], [10.446, 3.932, 15.258], [8.686, 10.034, 11.222], [3.927, 7.544, 12.393], [1.2, 2.295, 10.466], [10.154, 2.101, 10.12], [2.929, 1.018, 11.917], [3.457, 1.497, 5.287], [0.237, 9.871, 21.826], [3.741, 2.097, 22.034], [0.686, 9.314, 17.981], [8.976, 0.791, 20.349], [0.601, 4.22, 18.007], [7.24, 0.625, 23.415], [2.04, 6.138, 19.924], [7.236, 9.87, 21.828], [9.023, 9.142, 16.335], [5.484, 8.835, 20.19], [1.875, 3.568, 20.211], [5.488, 7.032, 23.846], [5.49, 7.516, 18.399], [3.739, 0.623, 23.413], [7.18, 5.134, 19.77], [7.115, 10.235, 19.697], [1.828, 3.307, 14.74], [1.988, 8.462, 22.311], [8.988, 3.215, 22.33], [8.986, 4.589, 23.8], [1.989, 1.775, 23.85], [8.854, 7.976, 17.92], [5.488, 8.462, 22.31], [0.285, 10.22, 19.747], [1.772, 2.57, 18.303], [5.64, 2.584, 18.28], [2.036, 7.544, 18.396], [3.733, 4.886, 19.723], [3.72, 10.078, 19.739], [7.237, 5.881, 23.425], [3.737, 5.882, 23.424], [0.864, 10.219, 14.38], [8.987, 7.03, 23.846], [5.486, 9.836, 23.777], [1.729, 2.0, 16.37], [1.986, 4.589, 23.799], [5.489, 3.213, 22.331], [3.729, 8.871, 18.141], [8.996, 3.422, 19.962], [2.142, 0.836, 19.422], [0.238, 5.881, 23.423], [5.668, 6.885, 16.325], [3.736, 4.621, 21.845], [0.239, 0.625, 23.414], [5.283, 0.808, 19.407], [3.67, 3.337, 18.364], [7.34, 6.733, 18.497], [0.237, 4.623, 21.844], [5.488, 4.59, 23.799], [7.238, 4.623, 21.844], [1.936, 8.83, 20.182], [0.238, 2.1, 22.035], [8.991, 9.834, 23.778], [1.987, 7.031, 23.844], [5.529, 3.535, 20.216], [3.738, 7.345, 22.029], [0.237, 7.344, 22.027], [8.988, 8.46, 22.311], [5.39, 6.143, 19.991], [8.967, 5.904, 20.257], [1.99, 3.214, 22.33], [8.989, 1.774, 23.852], [7.238, 7.344, 22.028], [7.24, 2.099, 22.036], [1.073, 2.325, 13.1], [3.739, 6.289, 18.094], [0.217, 5.158, 19.805], [5.491, 1.774, 23.853], [1.989, 9.836, 23.779], [0.077, 6.797, 18.391], [9.067, 8.899, 19.851], [3.733, 9.87, 21.826], [3.16, 10.293, 14.227], [6.483, 4.355, 17.99], [7.534, 1.596, 18.539], [7.383, 0.025, 10.425], [3.734, 6.372, 15.706], [0.117, 5.648, 16.465], [7.03, 3.939, 12.765], [8.791, 6.526, 16.34], [5.097, 2.13, 16.411], [1.648, 5.071, 13.57], [0.143, 10.446, 16.301], [7.045, 5.226, 15.923], [3.882, 7.658, 14.008], [6.956, 9.133, 18.096], [9.879, 0.9, 13.439], [7.851, 7.977, 14.43], [7.578, 5.677, 13.934], [9.493, 1.434, 15.467], [8.099, 3.506, 16.28]]}, "structure_after_r2SCAN": {"cell_angstrom": [10.5, 10.5, 29.0], "elements": "Si O O O O Si O Si O O O O O O O O Si O O O O Si Si O Si Si Si Si O O O O O O O O O Si O O O Si Si O O O Si O Si Si Si Si O O Si O O O O O O O Si Si O O Si Si O Si O O O O O O O Hf O O O O O O Hf Hf Hf Hf Hf Hf Hf O O Hf Hf Hf Hf Hf Hf Hf Hf Hf Hf O O O O O Hf O O O Hf O O Hf O O O O O O O O O O O O O Hf O O Hf O O O O O Hf O O O O O Sr O O O In In In O O O In In O O In Sr O O O", "tags": "0000011001100101111111111000100010000001101111100111010010010100111111102211121211121211122221211111122122122111212211122212221222112222111221121111111111111111111", "positions_angstrom": [[9.438, 1.567, 7.283], [3.667, 6.087, 7.443], [10.252, 8.343, 5.663], [7.912, 2.169, 7.436], [0.241, 3.894, 8.564], [1.88, 5.239, 11.987], [3.32, 2.24, 14.275], [0.986, 3.529, 7.191], [6.335, 0.138, 7.198], [6.774, 5.127, 11.103], [4.82, 0.16, 10.47], [3.45, 8.221, 8.966], [4.907, 9.695, 5.306], [9.294, 3.533, 10.358], [9.073, 8.654, 8.162], [1.452, 7.023, 16.326], [8.863, 3.099, 15.146], [6.269, 2.102, 11.785], [0.645, 5.356, 10.87], [3.325, 9.076, 11.929], [2.867, 6.484, 11.695], [6.205, 6.516, 10.656], [4.341, 3.127, 15.174], [2.738, 3.84, 11.747], [10.102, 4.872, 9.702], [6.342, 1.71, 7.553], [2.511, 9.424, 8.376], [1.383, 8.343, 5.866], [8.465, 9.891, 12.758], [2.467, 2.821, 7.313], [5.47, 8.047, 7.246], [5.261, 2.635, 6.737], [3.23, 4.354, 15.589], [9.355, 0.16, 6.502], [1.267, 4.969, 6.517], [10.402, 2.577, 6.427], [9.43, 6.233, 8.903], [3.481, 10.419, 5.718], [10.253, 1.352, 8.677], [2.201, 10.234, 9.74], [5.232, 6.358, 9.38], [2.72, 5.62, 6.196], [2.003, 2.405, 11.821], [8.511, 2.89, 13.552], [6.006, 1.943, 9.109], [5.373, 7.354, 11.83], [8.548, 2.154, 19.238], [7.583, 8.795, 5.917], [6.082, 9.27, 6.382], [6.136, 1.159, 10.524], [3.335, 10.345, 10.916], [8.846, 7.712, 9.441], [2.229, 6.995, 5.432], [9.625, 0.951, 11.16], [9.071, 9.065, 6.574], [2.196, 9.582, 5.147], [9.929, 1.687, 18.475], [1.453, 8.596, 7.472], [3.56, 4.339, 5.53], [7.381, 7.489, 10.06], [3.37, 10.364, 7.358], [9.456, 8.746, 10.587], [4.518, 7.212, 8.255], [3.714, 2.834, 6.216], [5.521, 3.9, 14.45], [10.226, 4.059, 15.198], [8.658, 10.06, 11.165], [3.849, 7.57, 12.373], [1.185, 2.323, 10.462], [10.142, 2.125, 10.103], [2.869, 1.038, 11.926], [3.457, 1.497, 5.287], [-0.185, 10.088, 21.809], [3.32, 2.314, 22.017], [0.355, 9.496, 17.966], [8.565, 0.98, 20.365], [0.209, 4.386, 18.002], [6.818, 0.842, 23.398], [1.634, 6.342, 19.92], [6.814, 10.088, 21.811], [8.692, 9.256, 16.274], [5.077, 9.022, 20.167], [1.468, 3.772, 20.198], [5.066, 7.249, 23.829], [5.09, 7.675, 18.354], [3.318, 0.84, 23.396], [6.785, 5.317, 19.747], [6.709, 10.404, 19.663], [1.598, 3.39, 14.728], [1.566, 8.679, 22.294], [8.567, 3.432, 22.313], [8.565, 4.806, 23.783], [1.568, 1.992, 23.833], [8.44, 8.128, 17.875], [5.067, 8.679, 22.293], [-0.118, 10.409, 19.731], [1.387, 2.735, 18.311], [5.238, 2.751, 18.308], [1.638, 7.717, 18.374], [3.318, 5.08, 19.708], [3.317, 10.246, 19.72], [6.816, 6.098, 23.408], [3.316, 6.099, 23.407], [0.629, 10.275, 14.373], [8.566, 7.248, 23.829], [5.065, 10.053, 23.76], [1.429, 2.159, 16.394], [1.564, 4.806, 23.782], [5.068, 3.431, 22.314], [3.329, 9.042, 18.113], [8.573, 3.605, 19.954], [1.754, 1.023, 19.428], [-0.184, 6.098, 23.406], [5.289, 6.949, 16.35], [3.315, 4.839, 21.828], [-0.182, 0.842, 23.397], [4.874, 0.982, 19.397], [3.276, 3.529, 18.351], [6.936, 6.903, 18.473], [-0.184, 4.84, 21.827], [5.066, 4.807, 23.782], [6.817, 4.84, 21.827], [1.532, 9.016, 20.165], [-0.183, 2.317, 22.018], [8.57, 10.051, 23.762], [1.565, 7.248, 23.827], [5.116, 3.74, 20.201], [3.317, 7.562, 22.012], [-0.184, 7.562, 22.01], [8.567, 8.678, 22.294], [4.982, 6.326, 19.95], [8.565, 6.103, 20.229], [1.569, 3.431, 22.313], [8.568, 1.991, 23.835], [6.816, 7.562, 22.011], [6.819, 2.316, 22.019], [0.943, 2.361, 13.07], [3.321, 6.448, 18.069], [-0.183, 5.356, 19.789], [5.07, 1.991, 23.836], [1.568, 10.053, 23.762], [-0.311, 6.981, 18.36], [8.676, 9.107, 19.769], [3.312, 10.087, 21.809], [2.936, 10.277, 14.226], [6.178, 4.472, 17.962], [7.134, 1.758, 18.543], [7.355, 0.032, 10.353], [3.374, 6.461, 15.686], [-0.244, 5.758, 16.444], [6.858, 3.966, 12.766], [8.435, 6.643, 16.342], [4.818, 2.252, 16.433], [1.486, 5.155, 13.543], [-0.156, 10.523, 16.26], [6.72, 5.324, 15.902], [3.708, 7.685, 13.98], [6.557, 9.306, 18.057], [9.692, 1.007, 13.405], [7.831, 7.991, 14.282], [7.369, 5.71, 13.933], [9.286, 1.556, 15.432], [7.876, 3.645, 16.228]]}, "run_times": ["melt and quench of 2 cells with the learned potential PET-MAD, 64 runs (163 atoms): 2,027 to 4,912 s each on 4 vCPUs (AMD EPYC, Intel Xeon).", "r²SCAN relaxation, 127 runs (163 atoms): 136 to 1,043 s each on 16 vCPUs (AMD EPYC, Intel Xeon).", "HSE06 single point, 4 runs (163 atoms): 420 to 833 s each on 16 vCPUs (AMD EPYC, Intel Xeon)."]}